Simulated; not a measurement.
{"formula": "Ag3Bi3InSe8", "space_group": "R-3m", "property": "optical response and colour of a metal", "method": {"name": "r²SCAN+rVV10", "program": "dft", "known_error": "In our tests on 21 metals, its reflectance near 633 nm missed the measured one by 4 percentage points in the median, but by 19 to 28 in copper, TiN and AuAl₂, and in an earlier test by 38 in VN."}, "notes": ["The spectrum is that of independent particles, without local fields or spin–orbit coupling. The free electrons' damping isn't calculated, but taken as 0.1 eV. The transitions between bands are smeared by 0.1 eV, and their lifetimes, which would smooth peaks and dips, are left out.", "A reflectance is a flat surface's at normal incidence, and the colour is that of its mirror reflection in daylight. They and ε are means over polarisations. The film is free-standing and has that mean ε, and the sunlight is AM1.5G. The sphere is far smaller than the wavelength, and a value for a range is a mean over photon energy.", "r²SCAN+rVV10 puts the filled d bands of Ag too high, so any transitions from them begin too low, in a true metal by some tenths of an eV.", "The lowest plasmon is taken as the first energy at which ε₁ rises through zero with an ε₂ under 2, or under 5 if that zero is sharp. The strongest peak of energy loss can lie far higher. Over 8 eV ε₁ often grazes zero, so the plasmon can be many eV wide, and another zero could have counted. Its energy hasn't been tested against measurement."], "values": {"unscreened_plasma_energy_of_free_electrons_eV": 2.88, "least_unscreened_plasma_energy_over_polarisations_eV": 2.62, "polarisation_of_plasmon_and_onset": "across c", "lowest_plasmon_eV": 15.78, "interband_onset_eV": null, "reflectance_percent": {"450 nm": 54, "550 nm": 53, "633 nm": 47, "650 nm": 46}, "permittivity_at_633_nm": {"ε1": 23, "ε2": 13}, "interband_ε2": {"0.5 eV": 10, "0.75 eV": 4.9, "1 eV": 2.9, "1.25 eV": 2.3, "1.5 eV": 2.6, "2 eV": 15, "3 eV": 24, "5 eV": 4.3}, "colour_CIELAB": {"L*": 77, "a*": -3, "b*": -2, "C*": 4}, "sunlight_absorbed_by_an_opaque_piece_percent": 55, "daylight_through_a_10_nm_film_percent": 17, "width_of_hyperbolic_range_eV": 0.0, "absorption_of_a_small_sphere_in_water_um2_per_um3": {"400 to 700 nm": 7.5, "700 to 1350 nm": 1.9}, "mean_interband_ε2_from_800_to_2500_nm": 4.0}, "structure": {"cell": {"a": 8.155, "c": 19.517}, "sites": [["Ag", "9d", 0.5, 0, 0.5], ["Bi", "9e", 0.5, 0, 0], ["In", "3a", 0, 0, 0], ["Se", "6c", 0, 0, 0.245], ["Se", "18h", 0.1586, 0.8414, 0.0848]], "relaxed_in": "r²SCAN+rVV10", "starting_structure": "a calculated one from the Alexandria database"}, "ground_state": {"method": "r²SCAN+rVV10", "program": "dft", "energy_above_hull_meV_per_atom": 15, "magnetic_order": "none"}, "notes_on_the_results": {"notes": ["The free electrons' plasma energy is 2.88 eV (3.0 across c and 2.6 along c). The plasmon is given for light polarised across c, where the crystal conducts best. That polarisation's ε₁ first rises through zero at 0.83 eV, but with an ε₂ of 5.2 that is too damped to count as a plasmon. The lowest zero that is sharp, or has little loss, is the plasmon at 15.78 eV.", "Up to 8 eV, the mean ε₂ of the transitions between bands has a local peak of 27 at 2.4 eV. For light polarised across c, the ε₂ of the transitions between bands is already over 1 at 0.3 eV, the lowest energy that is looked at, so no onset is given. A clear window, in which it stays under 1 just above the plasmon, is looked for only where the plasmon lies under 5 eV.", "At 633 nm, depending on the polarisation, it reflects 48% across c and 45% along c, a contrast of 3 points.", "Between 0.5 and 5 eV, a small sphere of it in water absorbs with its most prominent peak at 0.79 eV, where its cross-section for each volume is 11 μm² per μm³ and ε is −2.1 + 6.1i for the polarisation that absorbs most. By 5 eV that cross-section has risen further, to 126. The sphere's plasmon needs ε₁ near −3.5 and a small ε₂.", "From 7.37 eV to 7.71 eV, ε₁ is negative for one polarisation and positive for another, and that is the widest of several such stretches. But to count as hyperbolic it has to be larger in size than ε₂ in both, and no such range is 0.05 eV wide. Within that stretch it comes nearest at 7.53 eV, where ε is −0.35 + 3.4i across c and 0.29 + 2.9i along c.", "The remaining notes are on the crystal's structure and ground state.", "The ground state's Fermi level lies about 0.4 eV below a gap of about 0.5 eV, with 1 hole between them for every 15 atoms."]}, "run_times": {"this_property": ["r²SCAN+rVV10 single point with independent-particle optics (15 atoms, 243 k-points, 226 bands, k·p interpolation between the k-points): 2.0 min on 16 vCPUs (Intel Xeon)."]}}